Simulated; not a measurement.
{"formula": "SrPdIn2Sn", "space_group": "I4mm", "property": "relaxed structure and formation energy", "method": {"name": "r²SCAN", "program": "dft", "known_error": "On alloys and other crystals with few anions or none in our tests, it missed measured formation enthalpies by 0.05 eV per atom and volumes by 1.5% on average. Its competing phases and elements may have used one too. Put on one zero, their energies agreed within 0.13 meV per atom in nine of ten, but about one magnetic run in fifty ended in another state."}, "notes": ["A learned potential took the relaxation's first steps, and DFT finished it. No distortion of lower symmetry was looked for, except any that an order of spins or orbitals brings, so the crystal may be unstable against one.", "The values with spin–orbit coupling rest on a further run, with no atom moved. All the others leave it out.", "The hull is built from a list of measured and predicted phases of these elements, in the same method. Most of those were relaxed by a learned potential and then loosely by DFT, which in a few left the potential's cell as it was.", "In our tests the cohesive energies of 22 transition metals missed by 0.4 eV per atom on average, and a compound carries its elements' errors in proportion.", "The states at the Fermi level are averaged over about 0.1 eV.", "Our list of phases has no other structure of this formula, so none was compared.", "r²SCAN puts grey tin, the reference for Sn, about 0.1 eV per atom too far below white tin, the metal (against the real difference in Mehl et al., arXiv:2010.07168). So a metal's formation energy can be about 0.1 eV too high for each Sn atom, as our fit to measured intermetallics also finds, with a wide scatter. That changes its energy above the hull only where elemental Sn is a competing phase."], "values": {"formation_energy_eV_per_atom": -0.634, "energy_above_hull_meV_per_atom": 0, "cohesive_energy_eV_per_atom": 3.43, "band_gap_eV": 0.0, "states_at_fermi_level_per_eV_per_atom": 0.35, "unenhanced_sommerfeld_coefficient_mJ_per_K2_per_mol_of_atoms": 0.83, "density_g_per_cm3": 7.01, "volume_Å3_per_atom": 25.71, "magnetic_order": "none", "formation_energy_with_spin_orbit_eV_per_atom": -0.635, "band_gap_with_spin_orbit_eV": 0.0, "states_at_fermi_level_with_spin_orbit_per_eV_per_atom": 0.36, "dimensions_of_bonding": 3, "is_polar": true, "nearest_neighbours_Å": {"Pd–Sn": 2.65, "Pd–In": 2.71, "Sr–Sn": 3.46}, "neighbours": {"Sr": "4 Sn at 3.46 Å, 4 Pd at 3.55 Å and 8 In (4 at 3.69 and 4 at 3.95 Å)", "Pd": "1 Sn at 2.65 Å, 4 In at 2.71 Å and 4 Sr at 3.55 Å", "In": "2 Pd at 2.71 Å (116° apart), 2 Sn at 3.05 Å, 4 In at 3.25 Å and 4 Sr (2 at 3.69 and 2 at 3.95 Å) [distorted cuboctahedron]", "Sn": "1 Pd at 2.65 Å, 4 In at 3.05 Å and 4 Sr at 3.46 Å"}, "lowest_mixture_of_other_formulas": [{"formula": "Pd2In3", "space_group": "P-3m1", "share_of_atoms": 0.333, "formation_energy_eV_per_atom": -0.556, "structure_is_from": "the Materials Project"}, {"formula": "SrPdSn2", "space_group": "Cmcm", "share_of_atoms": 0.267, "formation_energy_eV_per_atom": -0.716, "structure_is_by_analogy": true}, {"formula": "SrIn2", "space_group": "P6_3/mmc", "share_of_atoms": 0.2, "formation_energy_eV_per_atom": -0.621, "structure_is_from": "the Materials Project"}, {"formula": "SrInSn", "space_group": "P6_3/mmc", "share_of_atoms": 0.2, "formation_energy_eV_per_atom": -0.633, "structure_is_by_analogy": true}], "energy_above_that_mixture_meV_per_atom": -7}, "structure": {"cell": {"a": 4.593, "c": 12.19}, "sites": [["Sr", "2a", 0, 0, 0], ["Pd", "2a", 0, 0, 0.3816], ["In", "4b", 0, 0.5, 0.2632], ["Sn", "2a", 0, 0, 0.5989]], "relaxed_in": "r²SCAN", "before_relaxation": {"source": "a guess, made by putting other elements into another crystal's structure, and relaxing or resizing it with learned potentials", "space_group": "I4mm", "cell": {"a": 4.61, "c": 12.083}, "sites": [["Sr", "2a", 0, 0, 0], ["Pd", "2a", 0, 0, 0.3873], ["In", "4b", 0, 0.5, 0.2662], ["Sn", "2a", 0, 0, 0.6042]]}}, "notes_on_the_results": {"notes": ["The formation energy is relative to fcc Sr (ferromagnetic in r²SCAN, unlike the real metal; the moments lower it by about 8 meV per atom), fcc Pd (ferromagnetic in r²SCAN, unlike the real metal; the moments lower it by about 10 meV per atom), tetragonal In and grey Sn.", "The relaxed crystal is itself among the listed phases, one built by analogy with a form of BaPdIn₂Sn.", "No moments survive from a start with parallel spins."]}, "run_times": {"relaxation_and_ground_state": ["The learned potential PET-MAD, first guess at the structure, which DFT may not use (5 atoms): 11 s on 4 vCPUs (Intel Xeon).", "r²SCAN single point, 4 runs (5 atoms): from 9 s (75 k-points, spin-polarised) to 26 s (800 k-points) on 4 vCPUs (AMD EPYC), summing to 55 s.", "r²SCAN relaxation (5 atoms, 288 k-points, 5 steps): 21 s on 4 vCPUs (AMD EPYC).", "r²SCAN single point with band energies (5 atoms, 400 k-points, bands at 153 k-points): 28 s on 4 vCPUs (AMD EPYC).", "r²SCAN single point with density of states (5 atoms, 147 k-points, 1,176-point k-mesh for the density of states): 14 s on 4 vCPUs (AMD EPYC).", "r²SCAN+SOC single point with density of states (5 atoms, 147 k-points, 1,176-point k-mesh for the density of states): 19 s on 16 vCPUs (AMD EPYC).", "Together these used 14 vCPU-minutes."]}}